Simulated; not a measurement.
{"formula": "AgCuGaF6", "space_group": "C2/c", "property": "electric field gradients and quadrupole couplings", "method": {"name": "r²SCAN+U (U = 3 eV on Cu)", "program": "dft", "known_error": "In our tests on 74 crystals, none a known magnet or with a U, 83 quadrupole couplings lay typically 10% from the measured ones, but small ones can be far off, and in four salts with nearly degenerate d orbitals Fe's Mössbauer splittings were mostly 1.6 to 3 times too large."}, "notes": ["The gradients are for atoms at rest. Vzz is the tensor's principal value of largest size. A coupling is the size of eQVzz/h, for the isotope's tabulated quadrupole moment Q (Stone, IAEA, INDC(NDS)-0833, 2021). A site's number counts its element's sites in the structure's order.", "The gradients are those of the magnetic state, whose order, uneven filling of the orbitals or slight distortion can give a site a gradient or an asymmetry that the structure's symmetry forbids. Where it makes a site's atoms differ, the largest is given. An NQR line leaves out the hyperfine field of that order, which would split it.", "The remaining notes are on the crystal's structure and ground state.", "In our tests on five chlorides and bromides, the gap in r²SCAN with a U was up to 1.5 eV too narrow. We have tested no fluoride, whose gap may be several eV too narrow.", "r²SCAN+U can choose the wrong magnetic order, or give one to a crystal that really has none.", "Where Cu is beyond divalent, the gap and the moments can be false: r²SCAN with a U gave both to LaCuO₃, whose films are paramagnetic metals (Wang et al., arXiv:2504.07369, 2025).", "With a U, an order of the d orbitals can distort a crystal far more than it really does."], "caution": "Some of these results are doubtful; see the notes after them.", "structure": {"cell": {"a": 5.145, "b": 9.208, "c": 10.294, "beta": 90.77}, "sites": [["Ag", "4a", 0, 0, 0], ["Cu", "4e", 0, 0.3303, 0.25], ["Ga", "4e", 0, 0.6633, 0.25], ["F", "8f", 0.1371, 0.4872, 0.6482], ["F", "8f", 0.1838, 0.1886, 0.653], ["F", "8f", 0.2052, 0.181, 0.1409]], "relaxed_in": "r²SCAN+U (U = 3 eV on Cu)", "starting_structure": "a calculated one from the Alexandria database"}, "values": {"sites": {"Ag": {"Vzz_1e21_V_per_m2": 2.97, "asymmetry": 0.71}, "Cu": {"Vzz_1e21_V_per_m2": 29.2, "asymmetry": 0.03, "Vzz_axis": "towards a neighbouring F", "isotope": "63Cu", "quadrupole_coupling_size_MHz": 155, "highest_NQR_line_MHz": 77.7}, "Ga": {"Vzz_1e21_V_per_m2": -1.9, "asymmetry": 0.81, "isotope": "69Ga", "quadrupole_coupling_size_MHz": 7.84, "highest_NQR_line_MHz": 4.33}, "F1": {"Vzz_1e21_V_per_m2": -8.04, "asymmetry": 0.91}, "F2": {"Vzz_1e21_V_per_m2": -9.28, "asymmetry": 0.56}, "F3": {"Vzz_1e21_V_per_m2": -7.82, "asymmetry": 0.9}}}, "ground_state": {"method": "r²SCAN+U", "program": "dft", "energy_above_hull_meV_per_atom": 30, "magnetic_order": "antiferromagnetic", "kind_of_order_is_decided_in_this_method": false}, "notes_on_the_results": {"notes": ["By Löwdin's projections, Cu's d orbitals hold 9.15 electrons, and dxy + dx²−y² − (dxz + dyz)/2 − dz² is +0.81, with z along the axis of Vzz. These counts move charge from anions to cations, so they compare only between sites with like neighbours, and to about 0.03 electron. A positive imbalance makes Vzz more positive, but uneven p orbitals, which aren't counted, often outweigh it.", "Where the asymmetry is near 1, Vzz's sign and axis say little.", "The remaining notes are on the crystal's structure and ground state.", "The crystal's relaxation began in space group P-31c with 18 atoms in the primitive cell, and didn't keep that symmetry.", "The magnetic order is undecided, since the lowest states are too close to rank with confidence.", "The gap depends on the order: in r²SCAN+U and on the same k-points, another state, with a net moment of 1.0 μB per formula unit, has a gap that is 0.07 eV narrower.", "The electrons with a U may settle in several states, and this is the lowest that a search found in this cell."]}, "run_times": {"this_property": ["r²SCAN+U single point with electric field gradients (18 atoms, 160 k-points, spin-polarised): 43 s on 16 vCPUs (AMD EPYC).", "r²SCAN+U single point (18 atoms, 160 k-points, spin-polarised): 60 s on 16 vCPUs (AMD EPYC).", "Together these used 27 vCPU-minutes."]}}